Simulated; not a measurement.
{"formula": "Na3TlY2O6", "space_group": "C2/m", "property": "relaxed structure and formation energy", "method": {"name": "r²SCAN", "program": "dft", "known_error": "On oxides and halides in our tests, it missed measured formation enthalpies by 0.07 eV per atom and volumes by 1% on average. Its competing phases and elements may have used any of our builds. Put on one zero, their energies agreed within 0.13 meV per atom in nine of ten, but about one magnetic run in fifty ended in another state."}, "notes": ["A learned potential took the relaxation's first steps, and DFT finished it. No distortion of lower symmetry was looked for, except any that an order of spins or orbitals brings, so the crystal may be unstable against one.", "The values with spin–orbit coupling rest on a further run, with no atom moved. All the others leave it out.", "The hull is built from a list of measured and predicted phases of these elements, in the same method. Most of those were relaxed by a learned potential and then loosely by DFT, which in a few left the potential's cell as it was.", "In our tests the cohesive energies of 22 transition metals missed by 0.4 eV per atom on average, and a compound carries its elements' errors in proportion.", "Without spin–orbit coupling, which lowers free atoms of Tl, Pb, Bi and Po, the cohesive energy is too high.", "A label such as Na1 counts that element's sites, in the structure's order.", "The formation energy is relative to bcc Na, hcp Tl, hcp Y (ferromagnetic in r²SCAN, unlike the real metal; the moments lower that metal by about 40 meV per Y atom) and O₂ molecules.", "Our list of phases has no other structure of this formula, so none was compared.", "The gap in r²SCAN is typically 20 to 30% too narrow, by our tests."], "structure": {"cell": {"a": 5.854, "b": 10.132, "c": 5.867, "beta": 109.41}, "sites": [["Na", "2a", 0, 0, 0], ["Na", "4g", 0, 0.3383, 0], ["Tl", "2d", 0, 0.5, 0.5], ["Y", "4h", 0, 0.1669, 0.5], ["O", "4i", 0.2337, 0, 0.7204], ["O", "8j", 0.2428, 0.3305, 0.7198]], "relaxed_in": "r²SCAN", "before_relaxation": {"source": "a calculated one from the Alexandria database", "space_group": "C2/m", "cell": {"a": 5.917, "b": 10.241, "c": 5.969, "beta": 109.31}, "sites": [["Na", "2a", 0, 0, 0], ["Na", "4g", 0, 0.3388, 0], ["Tl", "2d", 0, 0.5, 0.5], ["Y", "4h", 0, 0.1668, 0.5], ["O", "4i", 0.2322, 0, 0.7195], ["O", "8j", 0.243, 0.3299, 0.7187]]}}, "values": {"formation_energy_eV_per_atom": -2.413, "energy_above_hull_meV_per_atom": 26, "cohesive_energy_eV_per_atom": 4.96, "band_gap_eV": 2.5, "gap_is_direct": false, "least_direct_gap_eV": 2.62, "density_g_per_cm3": 5.54, "volume_Å3_per_atom": 13.67, "magnetic_order": "none", "formation_energy_with_spin_orbit_eV_per_atom": -2.406, "band_gap_with_spin_orbit_eV": 2.5, "least_direct_gap_with_spin_orbit_eV": 2.61, "dimensions_of_bonding": 3, "is_polar": false, "nearest_neighbours_Å": {"Y–O": 2.28, "Tl–O": 2.33, "Na–O": 2.46}, "neighbours": {"Na1": "6 O (2 at 2.46 and 4 at 2.50 Å) [NaO₆ octahedron, angles 85 to 95°]", "Na2": "6 O (2 at 2.47, 2 at 2.50 and 2 at 2.51 Å) [NaO₆ octahedron, angles 84 to 97°]", "Tl": "6 O at 2.33 Å [TlO₆ octahedron, angles 85 to 95°]", "Y": "6 O (4 at 2.28 and 2 at 2.29 Å) [YO₆ octahedron, angles 85 to 94°]", "O1": "2 Y at 2.29 Å, 1 Tl at 2.33 Å and 3 Na (1 at 2.46 and 2 at 2.47 Å)", "O2": "2 Y at 2.28 Å, 1 Tl at 2.33 Å and 3 Na (2 at 2.50 and 1 at 2.51 Å)"}, "shortest_distances_of_other_pairs_Å": {"Na–Na": 3.28, "Na–Tl": 3.36, "Tl–Y": 3.38, "Y–Y": 3.38, "Na–Y": 3.39}, "lowest_mixture_of_other_formulas": [{"formula": "NaYO2", "space_group": "C2/c", "share_of_atoms": 0.667, "formation_energy_eV_per_atom": -3.053, "structure_is_from": "the Materials Project"}, {"formula": "NaTlO2", "space_group": "R-3m", "share_of_atoms": 0.333, "formation_energy_eV_per_atom": -1.212, "structure_is_from": "the Materials Project"}], "energy_above_that_mixture_meV_per_atom": 26}, "notes_on_the_results": {"notes": ["Through its 6 O, each Na shares edges with 6 Na, 2 Tl and 4 Y, and corners with 2 Tl and 4 Y. Through its 6 O, Tl shares edges with 6 Na and 6 Y, and corners with 6 Na. Through its 6 O, Y shares edges with 6 Na, 3 Tl and 3 Y, and corners with 6 Na.", "No moments survive from a start with parallel spins.", "The band gap is indirect, from the zone-boundary point k = (0, 1, 0) to Γ. The least direct gap lies at Γ. Here k is in the reciprocal axes of the conventional cell."]}, "run_times": {"relaxation_and_ground_state": ["The learned potential PET-MAD, first guess at the structure, which DFT may not use (12 atoms): 12 s on 4 vCPUs (AMD EPYC).", "r²SCAN single point, 3 runs (12 atoms): from 12 s (32 k-points) to 21 s (252 k-points) on 4 vCPUs (Intel Xeon), summing to 49 s.", "r²SCAN relaxation (12 atoms, 4×4×4 k-mesh, 5 steps): 26 s on 4 vCPUs (Intel Xeon).", "r²SCAN single point with band energies, 2 runs (12 atoms, 63 k-points): 11 s (bands at 10 k-points) and 16 s (bands at 94 k-points) on 4 vCPUs (Intel Xeon).", "r²SCAN+SOC single point with band energies (12 atoms, 32 k-points, bands at 11 k-points): 12 s on 16 vCPUs (Intel Xeon).", "Together these used 11 vCPU-minutes."]}}